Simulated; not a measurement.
{"formula": "BaCu2Si2O7", "space_group": "Pnma", "property": "phonon spectrum", "method": {"name": "harmonic phonons by finite displacements in r²SCAN", "program": "The DFT code for the forces and phonopy 4.13 for the interpolation, with our own scripts for the force constants and sums", "known_error": "In our tests of r²SCAN on magnetic insulators, mostly with a U, the highest optical frequency at Γ, without any longitudinal shift, was typically 1% from the measured one and at worst 35% (17 crystals), and the entropy, which lacks the spins' part, up to 22% too low (4)."}, "notes": ["The force constants are from frozen waves at 8 distinct wavevectors, on a superlattice that is at least 13 Å across.", "The LO–TO splitting is from Born charges and ε∞ found by perturbation theory with PBEsol+U, on the crystal as relaxed in PBEsol+U, with a U of 7 eV on Cu, so the longitudinal modes and the highest frequency are less sure than the rest.", "The optical frequencies at Γ are without the shift of the longitudinal modes.", "The sums over the modes are given whether or not the crystal survives to each temperature, and leave out anharmonicity, thermal expansion and the spins' part.", "An instability between the calculated wavevectors could be missed, as could a weak one to a uniform strain.", "The Debye temperature is that of a Debye spectrum with the same mean frequency, and can lie far from the usual one, which rests on the sound waves.", "The dispersion's lines are in the reciprocal axes of the conventional cell, and run from Γ up to the wave that doubles the primitive cell. A point with * is interpolated, which is least sure for the lowest branches, and can make a real mode imaginary. At ζ = 0 the longitudinal modes have their shift for that direction. Only the lowest and the highest modes are listed, and … stands for the rest.", "Wavevectors q are in the reciprocal axes of the conventional cell.", "The remaining notes are on the crystal's structure and ground state.", "r²SCAN can choose the wrong magnetic order, or give one to a crystal that really has none."], "caution": "The crystal's structure or ground state is in some doubt; see the notes after the results.", "structure": {"cell": {"a": 6.854, "b": 13.147, "c": 6.939}, "sites": [["Ba", "4c", 0.0108, 0.25, 0.0393], ["Cu", "8d", 0.2241, 0.5037, 0.7882], ["Si", "8d", 0.0002, 0.634, 0.4774], ["O", "4c", 0.4044, 0.25, 0.9894], ["O", "8d", 0.0729, 0.1162, 0.7412], ["O", "8d", 0.1695, 0.1332, 0.3596], ["O", "8d", 0.1818, 0.5575, 0.5294]], "relaxed_in": "r²SCAN", "starting_structure": "a measured one from the Crystallography Open Database"}, "values": {"has_imaginary_modes": false, "highest_frequency_cm-1": 1018, "optical_frequencies_at_gamma_cm-1": [51, 68, 70, 70, 71, 74, 74, 75, 81, 83, 87, 90, 93, 95, 96, 104, 123, 125, 126, 132, 138, 139, 139, 140, 153, 154, 154, 157, 158, 160, 160, 166, 176, 177, 177, 179, 179, 189, 191, 193, 199, 207, 207, 207, 208, 218, 224, 225, 239, 244, 259, 262, 262, 273, 281, 288, 296, 297, 297, 318, 318, 320, 320, 329, 329, 332, 332, 336, 340, 340, 346, 354, 364, 373, 377, 388, 403, 422, 432, 432, 445, 450, 458, 459, 462, 463, 472, 476, 489, 516, 516, 517, 534, 537, 539, 541, 547, 550, 551, 559, 560, 567, 573, 574, 585, 596, 597, 600, 600, 664, 672, 673, 678, 820, 821, 829, 853, 874, 879, 890, 891, 895, 895, 903, 905, 905, 922, 946, 951, 955, 955, 958, 958, 959, 960, 965, 968, 972, 979, 981, 1017], "highest_longitudinal_frequency_at_gamma_cm-1": 1018, "frequencies_at_zone_boundary_cm-1": {"q = (0, 1/2, 0)": [39, 39, 43, 43, 60, 60, 70, 70, 77, 77, 84, 84, 85, 85, 96, 96, 99, 99, 122, 122, 123, 123, 138, 138, 141, 141, 142, 142, 146, 146, 156, 156, 163, 163, 165, 165, 167, 167, 178, 178, 183, 183, 195, 195, 202, 202, 221, 221, 221, 221, 250, 250, 254, 254, 262, 262, 282, 282, 288, 288, 292, 292, 312, 312, 320, 320, 324, 324, 332, 332, 341, 341, 344, 344, 363, 363, 376, 376, 388, 388, 436, 436, 445, 445, 456, 456, 458, 458, 461, 461, 495, 495, 508, 508, 530, 530, 538, 538, 547, 547, 556, 556, 568, 568, 580, 580, 583, 583, 596, 596, 597, 597, 671, 671, 673, 673, 820, 820, 857, 857, 876, 876, 894, 894, 894, 894, 903, 903, 914, 914, 948, 948, 956, 956, 959, 959, 963, 963, 968, 968, 978, 978, 1016, 1016], "q = (1/2, 0, 0)": [54, 54, 64, 64, 69, 69, 73, 73, 82, 82, 87, 87, 96, 96, 101, 101, 102, 102, 108, 108, 110, 110, 133, 133, 137, 137, 138, 138, 146, 146, 157, 157, 158, 158, 163, 163, 166, 166, 189, 189, 197, 197, 202, 202, 211, 211, 214, 214, 221, 221, 224, 224, 260, 260, 282, 282, 285, 285, 295, 295, 309, 309, 310, 310, 316, 316, 320, 320, 329, 329, 336, 336, 338, 338, 361, 361, 369, 369, 382, 382, 440, 440, 447, 447, 451, 451, 460, 460, 461, 461, 491, 491, 508, 508, 518, 518, 533, 533, 542, 542, 564, 564, 567, 567, 574, 574, 576, 576, 590, 590, 598, 598, 673, 673, 683, 683, 823, 823, 829, 829, 879, 879, 887, 887, 900, 900, 918, 918, 929, 929, 951, 951, 954, 954, 957, 957, 969, 969, 971, 971, 980, 980, 992, 992], "q = (1/2, 1/2, 0)": [60, 60, 60, 60, 67, 67, 67, 67, 88, 88, 88, 88, 95, 95, 95, 95, 105, 105, 105, 105, 125, 125, 125, 125, 138, 138, 138, 138, 148, 148, 148, 148, 163, 163, 163, 163, 176, 176, 176, 176, 197, 197, 197, 197, 210, 210, 210, 210, 245, 245, 245, 245, 256, 256, 256, 256, 278, 278, 278, 278, 314, 314, 314, 314, 322, 322, 322, 322, 334, 334, 334, 334, 352, 352, 352, 352, 375, 375, 375, 375, 441, 441, 441, 441, 463, 463, 463, 463, 471, 471, 471, 471, 517, 517, 517, 517, 532, 532, 532, 532, 570, 570, 570, 570, 574, 574, 574, 574, 594, 594, 594, 594, 677, 677, 677, 677, 826, 826, 826, 826, 882, 882, 882, 882, 908, 908, 908, 908, 944, 944, 944, 944, 953, 953, 953, 953, 970, 970, 970, 970, 986, 986, 986, 986], "q = (0, 1/2, 1/2)": [63, 63, 65, 65, 69, 69, 79, 79, 91, 91, 93, 93, 98, 98, 99, 99, 103, 103, 108, 108, 114, 114, 120, 120, 126, 126, 136, 136, 154, 154, 162, 162, 165, 165, 169, 169, 169, 169, 179, 179, 190, 190, 194, 194, 210, 210, 212, 212, 228, 228, 231, 231, 234, 234, 246, 246, 278, 278, 292, 292, 306, 306, 310, 310, 324, 324, 332, 332, 334, 334, 346, 346, 361, 361, 368, 368, 372, 372, 373, 373, 430, 430, 435, 435, 458, 458, 459, 459, 482, 482, 485, 485, 504, 504, 512, 512, 537, 537, 538, 538, 558, 558, 568, 568, 580, 580, 587, 587, 597, 597, 601, 601, 670, 670, 672, 672, 823, 823, 832, 832, 880, 880, 884, 884, 902, 902, 907, 907, 916, 916, 924, 924, 951, 951, 959, 959, 966, 966, 976, 976, 985, 985, 1008, 1008], "q = (0, 0, 1/2)": [63, 63, 64, 64, 70, 70, 76, 76, 89, 89, 93, 93, 95, 95, 106, 106, 110, 110, 112, 112, 112, 112, 122, 122, 131, 131, 133, 133, 143, 143, 151, 151, 164, 164, 166, 166, 173, 173, 180, 180, 188, 188, 198, 198, 207, 207, 210, 210, 231, 231, 234, 234, 244, 244, 260, 260, 261, 261, 296, 296, 309, 309, 312, 312, 316, 316, 332, 332, 334, 334, 339, 339, 362, 362, 367, 367, 373, 373, 379, 379, 426, 426, 442, 442, 453, 453, 454, 454, 466, 466, 503, 503, 509, 509, 517, 517, 523, 523, 551, 551, 558, 558, 569, 569, 570, 570, 583, 583, 600, 600, 604, 604, 667, 667, 676, 676, 823, 823, 831, 831, 880, 880, 886, 886, 900, 900, 910, 910, 913, 913, 925, 925, 951, 951, 958, 958, 966, 966, 972, 972, 993, 993, 1006, 1006], "q = (1/2, 0, 1/2)": [64, 64, 69, 69, 70, 70, 81, 81, 83, 83, 88, 88, 91, 91, 99, 99, 110, 110, 112, 112, 118, 118, 121, 121, 132, 132, 132, 132, 162, 162, 163, 163, 166, 166, 170, 170, 177, 177, 188, 188, 189, 189, 192, 192, 196, 196, 219, 219, 227, 227, 229, 229, 246, 246, 254, 254, 282, 282, 294, 294, 295, 295, 318, 318, 321, 321, 325, 325, 332, 332, 345, 345, 349, 349, 364, 364, 367, 367, 378, 378, 435, 435, 435, 435, 446, 446, 453, 453, 484, 484, 487, 487, 500, 500, 517, 517, 535, 535, 548, 548, 566, 566, 569, 569, 576, 576, 578, 578, 586, 586, 605, 605, 670, 670, 681, 681, 826, 826, 826, 826, 878, 878, 882, 882, 901, 901, 910, 910, 914, 914, 920, 920, 953, 953, 956, 956, 977, 977, 978, 978, 981, 981, 1000, 1000], "q = (1/2, 1/2, 1/2)": [67, 67, 67, 67, 80, 80, 80, 80, 87, 87, 87, 87, 98, 98, 98, 98, 108, 108, 108, 108, 116, 116, 116, 116, 134, 134, 134, 134, 151, 151, 151, 151, 171, 171, 171, 171, 180, 180, 180, 180, 194, 194, 194, 194, 210, 210, 210, 210, 228, 228, 228, 228, 249, 249, 249, 249, 287, 287, 287, 287, 308, 308, 308, 308, 319, 319, 319, 319, 338, 338, 338, 338, 357, 357, 357, 357, 375, 375, 375, 375, 439, 439, 439, 439, 451, 451, 451, 451, 481, 481, 481, 481, 507, 507, 507, 507, 541, 541, 541, 541, 571, 571, 571, 571, 573, 573, 573, 573, 597, 597, 597, 597, 675, 675, 675, 675, 826, 826, 826, 826, 880, 880, 880, 880, 905, 905, 905, 905, 918, 918, 918, 918, 956, 956, 956, 956, 975, 975, 975, 975, 993, 993, 993, 993]}, "dispersion_cm-1": {"(ζ, 0, 0)": {"ζ = 0": [0, 0, 0, 51, 68, 70, 70, 71, 74, 74, 78, 81, 83, 87, 90, 93, 95, "…", 972, 974, 979, 987, 1017], "ζ = 1/4*": [33, 38, 54, 56, 69, 69, 70, 71, 76, 81, 83, 84, 88, 90, 90, "…", 975, 976, 977, 985, 1007], "ζ = 1/2": [54, 54, 64, 64, 69, 69, 73, 73, 82, 82, 87, 87, 96, 96, 101, 101, 102, 102, 108, 108, 110, 110, 133, 133, 137, 137, 138, 138, 146, 146, "…", 957, 957, 969, 969, 971, 971, 980, 980, 992, 992]}, "(0, ζ, 0)": {"ζ = 0": [0, 0, 0, 51, 68, 70, 70, 71, 74, 75, 75, 81, 83, 87, 90, 93, 95, 104, "…", 972, 974, 981, 1012, 1017], "ζ = 1/4*": [20, 23, 42, 50, 60, 63, 66, 70, 71, 80, 82, 84, 87, 90, 91, "…", 971, 976, 980, 1013, 1017], "ζ = 1/2": [39, 39, 43, 43, 60, 60, 70, 70, 77, 77, 84, 84, 85, 85, 96, 96, 99, 99, 122, 122, 123, 123, 138, 138, 141, 141, 142, 142, 146, 146, "…", 959, 959, 963, 963, 968, 968, 978, 978, 1016, 1016]}, "(0, 0, ζ)": {"ζ = 0": [0, 0, 0, 51, 68, 70, 70, 71, 74, 74, 75, 81, 83, 90, 91, 93, 96, "…", 968, 979, 981, 1017, 1018], "ζ = 1/4*": [36, 42, 60, 67, 67, 70, 70, 71, 78, 84, 85, 88, 89, 89, 90, "…", 970, 984, 992, 1007, 1015], "ζ = 1/2": [63, 63, 64, 64, 70, 70, 76, 76, 89, 89, 93, 93, 95, 95, 106, 106, 110, 110, 112, 112, 112, 112, 122, 122, 131, 131, 133, 133, 143, 143, "…", 958, 958, 966, 966, 972, 972, 993, 993, 1006, 1006]}}, "density_of_states": {"bin_width_cm-1": 100, "percent_of_modes": [11, 19, 12, 14, 8, 13, 4, 0, 6, 12, 1]}, "mean_frequency_cm-1": 426, "mean_frequency_by_element_cm-1": {"Ba": 89, "Cu": 218, "Si": 576, "O": 491}, "debye_temperature_of_the_mean_frequency_K": 818, "widest_gap_cm-1": 137, "branch_groups": [{"branches": 80, "range_cm-1": [0, 403], "kinetic_energy_percent": {"O": 47, "Cu": 27, "Ba": 15, "Si": 11}}, {"branches": 32, "range_cm-1": [422, 628], "kinetic_energy_percent": {"O": 79, "Si": 15}}, {"branches": 4, "range_cm-1": [664, 683], "kinetic_energy_percent": {"O": 58, "Si": 41}}, {"branches": 4, "range_cm-1": [820, 862], "kinetic_energy_percent": {"O": 86, "Si": 14}}, {"branches": 24, "range_cm-1": [874, 1018], "kinetic_energy_percent": {"O": 65, "Si": 35}}], "zero_point_energy_meV_per_atom": 79.3, "vibrational_free_energy_meV_per_atom": {"50 K": 79, "100 K": 77, "200 K": 68, "298 K": 52, "600 K": -31, "1000 K": -195}, "vibrational_entropy_J_per_K_mol_atoms": {"50 K": 1.6, "100 K": 5.3, "200 K": 12.7, "298 K": 19.0, "600 K": 33.0, "1000 K": 44.8}, "isochoric_heat_capacity_J_per_K_mol_atoms": {"50 K": 3.3, "100 K": 7.8, "200 K": 13.8, "298 K": 17.4, "600 K": 22.2, "1000 K": 23.9}, "isochoric_specific_heat_at_298_K_J_per_g_K": 0.484, "mean_on_site_force_constant_N_per_m": {"Ba": 78, "Cu": 238, "Si": 708, "O": 299}, "rms_displacement_along_one_axis_at_298_K_Å": {"Ba": 0.095, "Cu": 0.08, "Si": 0.071, "O": 0.095}, "rms_displacement_along_one_axis_at_0_K_Å": {"Ba": 0.039, "Cu": 0.041, "Si": 0.042, "O": 0.058}, "rms_displacement_by_axis_at_298_K_Å": {"Ba": {"a": 0.089, "b": 0.102, "c": 0.092}, "Cu": {"a": 0.091, "b": 0.071, "c": 0.078}, "Si": {"a": 0.077, "b": 0.063, "c": 0.071}, "O": {"a": 0.106, "b": 0.083, "c": 0.094}}}, "ground_state": {"method": "r²SCAN", "program": "dft", "energy_above_hull_meV_per_atom": 6, "magnetic_order": "antiferromagnetic"}, "notes_on_the_results": {"notes": ["The zone's boundary is listed only where a wave doubles the cell. The softest mode there has 38% of its kinetic energy on Ba, 27% on Cu, 25% on O and 11% on Si, and moves the atoms mostly along a.", "The forces are those of its calculated antiferromagnetic order at 0 K.", "The remaining notes are on the crystal's structure and ground state.", "Without a U, the gap in r²SCAN of a compound with moments on an open d shell can be several times too narrow."]}, "run_times": {"this_property": ["r²SCAN single point, 168 runs (spin-polarised): from 68 s (48 atoms, 64 k-points) to 4.7 min (96 atoms, 32 k-points) on 16 vCPUs (AMD EPYC), summing to 8.7 h.", "PBEsol+U single point, 2 runs (48 atoms, 18 k-points, spin-polarised): 57 to 60 s each on 4 vCPUs (AMD EPYC).", "PBEsol+U single point (48 atoms, 64 k-points, spin-polarised): 50 s on 16 vCPUs (AMD EPYC).", "PBEsol+U search for the lowest filling of the orbitals (48 atoms, 8 k-points, spin-polarised, light settings): 1.7 min on 4 vCPUs (AMD EPYC).", "PBEsol+U relaxation (48 atoms, 18 k-points, spin-polarised, 7 steps): 53 s on 16 vCPUs (AMD EPYC).", "PBEsol+U single point with band energies, 3 runs (48 atoms, 64 k-points, spin-polarised): from 61 s (bands at 23 k-points) to 1.8 min (bands at 54 k-points) on 16 vCPUs (AMD EPYC), summing to 4.5 min.", "PBEsol+U DFPT permittivity and Born charges with their ground state (48 atoms, 24 k-points, further k-points of its own for the field's response, spin-polarised): 2.1 min on 16 vCPUs (AMD EPYC).", "phonopy, phonon spectrum and thermal properties from given force constants (48 atoms): 23 s on 4 vCPUs (Intel Xeon).", "phonopy, phonon density of states from given force constants (48 atoms): 3 s on 4 vCPUs (Intel Xeon).", "phonopy, phonon dispersion from given force constants (48 atoms): 3 s on 4 vCPUs (Intel Xeon).", "Together these used 142 vCPU-hours."]}}